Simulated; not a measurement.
{"formula": "FeZrTe", "space_group": "F-43m", "property": "Bader charges", "method": {"name": "r²SCAN, with Bader's analysis of the density", "program": "our DFT code", "known_error": "In our tests on over 100 crystals, our DFT code's and VASP's mean charges of an element differed by 0.01 e in the median, and by about 0.3 e at most, in perchlorates, where our DFT code's match a calculation with all the electrons."}, "notes": ["A Bader charge is not an oxidation state: in a salt it's usually smaller, and in an alloy it also counts how the atoms share the space.", "Our own script averages the atoms' charges, and gives any maximum of the density on a bond between two like atoms of a non-metal or metalloid to those atoms.", "The values leave out spin–orbit coupling.", "The remaining notes are on the crystal's structure and ground state.", "The gap in r²SCAN is typically 20 to 30% too narrow, by our tests.", "r²SCAN puts the magnetic metals Cr, Fe and Co too low in energy beside many of their compounds, so this crystal's energy above the hull may be too high."], "values": {"mean_charges_e": {"Fe": -0.65, "Zr": 1.39, "Te": -0.75}, "mean_basin_volumes_Å3": {"Fe": 14.7, "Zr": 14.8, "Te": 26.1}}, "structure": {"cell": {"a": 6.056}, "sites": [["Fe", "4a", 0, 0, 0], ["Zr", "4c", 0.25, 0.25, 0.25], ["Te", "4d", 0.75, 0.75, 0.75]], "relaxed_in": "r²SCAN", "starting_structure": "a calculated one from the Alexandria database"}, "ground_state": {"method": "r²SCAN", "program": "our DFT code", "energy_above_hull_meV_per_atom": 250, "magnetic_order": "none"}, "run_times": {"this_property": ["Our DFT code, r²SCAN single point with Bader charges (3 atoms, 9×9×9 k-mesh): 8 s on 4 vCPUs (AMD EPYC)."]}}